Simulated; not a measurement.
{"formula": "Ba7BiS5", "space_group": "Cmcm", "property": "band gap", "method": {"name": "HSE06, without phonons or spin–orbit coupling", "program": "dft", "known_error": "In our tests HSE06 left no gap in two magnets that are measured to have one of about 1 eV or more."}, "notes": ["The calculation keeps the crystal's symmetry, so it could miss a gap that needs orbitals or charges to order, or atoms to pair.", "The remaining notes are on the crystal's structure and ground state.", "r²SCAN+rVV10 can give a metal moments that are too large, or that the real one lacks, and can choose the wrong order."], "caution": "The crystal's structure or ground state is in some doubt; see the notes after the results.", "values": {"band_gap_eV": 0.0}, "structure": {"cell": {"a": 4.64, "b": 14.915, "c": 26.928}, "sites": [["Ba", "4c", 0, 0.4697, 0.25], ["Ba", "8f", 0, 0.0916, 0.6075], ["Ba", "8f", 0, 0.177, 0.1738], ["Ba", "8f", 0, 0.3645, 0.5344], ["Bi", "4c", 0, 0.7945, 0.25], ["S", "4a", 0, 0, 0], ["S", "8f", 0, 0.2721, 0.0715], ["S", "8f", 0, 0.4583, 0.6395]], "relaxed_in": "r²SCAN+rVV10", "starting_structure": "a calculated one from the Alexandria database"}, "ground_state": {"method": "r²SCAN+rVV10", "program": "dft", "energy_above_hull_meV_per_atom": 28, "band_gap_eV": 0.0, "band_gap_with_spin_orbit_eV": 0.0, "magnetic_order": "ferromagnetic", "kind_of_order_is_decided_in_this_method": false}, "notes_on_the_results": {"notes": ["The bands touch, cross or nearly do, so any gap is under 0.05 eV.", "The band edges aren't followed once the gap has closed, so how far the bands overlap or have crossed is unknown.", "It isn't counted as a half-metal in HSE06: the majority spin has a gap of 0.07 eV, but the Fermi level lies at or beyond its lower edge.", "The remaining notes are on the crystal's structure and ground state.", "The magnetic order is undecided, since a rougher run with opposed spins, which are slight within the atomic spheres, ended near or below parallel spins and wasn't followed up.", "The ground state's bands, in r²SCAN+rVV10, touch or overlap only slightly, and that functional can close a real gap."]}, "run_times": {"this_property": ["HSE06 single point with band energies (26 atoms, 12 k-points, bands at 8 k-points, spin-polarised): 85 s on 32 vCPUs (Intel Xeon)."]}}